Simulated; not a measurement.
{"formula": "C32H36FeN4", "space_group": "P-1", "property": "refractive index and optical absorption", "method": {"name": "r²SCAN+rVV10 by independent particles, moved to HSE06's gap, without excitons, local fields, phonons or spin–orbit coupling", "program": "dft", "known_error": "We have no test on magnets, and in our tests on 54 other crystals with direct gaps over 1.2 eV, it missed the refractive index measured below the gap by 3% on average."}, "notes": ["HSE06 can open a false gap in a magnetic chalcogenide, pnictide or intermetallic compound of V, Cr, Fe, Co or Ni that is really a metal, or make a real gap far too wide: in one of our tests three times the measured one.", "The onsets share the error of HSE06's gap. In our tests on 44 magnetic insulators of 3d metals, HSE06 missed the measured gap, mostly an edge of absorption, by 0.7 eV on average, and was usually too wide.", "Coordinates of k are in the reciprocal axes of the conventional cell.", "The remaining notes are on the crystal's structure and ground state.", "Without a U, the gap in r²SCAN+rVV10 of a compound with moments on an open d shell can be several times too narrow.", "r²SCAN+rVV10 can choose the wrong magnetic order, or give one to a crystal that really has none."], "caution": "Some of these results are doubtful; see the notes after them.", "structure": {"cell": {"a": 5.098, "b": 9.89, "c": 12.215, "alpha": 79.97, "beta": 85.35, "gamma": 88.63}, "sites": [["N", "2i", 0.1473, 0.0397, 0.8476], ["N", "2i", 0.2268, 0.117, 0.0586], ["H", "2i", 0.0201, 0.4463, 0.7058], ["H", "2i", 0.0337, 0.3151, 0.5676], ["H", "2i", 0.1021, 0.3862, 0.8434], ["H", "2i", 0.0843, 0.9625, 0.596], ["H", "2i", 0.1456, 0.4856, 0.1826], ["H", "2i", 0.0982, 0.6672, 0.921], ["H", "2i", 0.1506, 0.4431, 0.456], ["H", "2i", 0.1362, 0.2706, 0.4376], ["H", "2i", 0.1952, 0.6792, 0.7162], ["H", "2i", 0.275, 0.6929, 0.0843], ["H", "2i", 0.2774, 0.8519, 0.4066], ["H", "2i", 0.3357, 0.5379, 0.9467], ["H", "2i", 0.3496, 0.2238, 0.2933], ["H", "2i", 0.3311, 0.7569, 0.2506], ["H", "2i", 0.3994, 0.6478, 0.5364], ["H", "2i", 0.4395, 0.5513, 0.7408], ["H", "2i", 0.4852, 0.3716, 0.5994], ["H", "2i", 0.5003, 0.893, 0.4979], ["Fe", "1a", 0, 0, 0], ["C", "2i", 0.0257, 0.9704, 0.7781], ["C", "2i", 0.0448, 0.4775, 0.7858], ["C", "2i", 0.1415, 0.0033, 0.667], ["C", "2i", 0.1768, 0.1154, 0.1709], ["C", "2i", 0.1795, 0.3373, 0.4964], ["C", "2i", 0.2511, 0.5883, 0.7751], ["C", "2i", 0.2873, 0.6301, 0.8872], ["C", "2i", 0.3398, 0.0939, 0.6686], ["C", "2i", 0.3474, 0.2059, 0.2088], ["C", "2i", 0.3432, 0.1156, 0.7833], ["C", "2i", 0.4316, 0.2055, 0.0238], ["C", "2i", 0.4366, 0.7628, 0.0818], ["C", "2i", 0.4573, 0.3133, 0.5329], ["C", "2i", 0.4735, 0.8005, 0.1836], ["C", "2i", 0.4824, 0.8395, 0.4276], ["C", "2i", 0.5062, 0.2642, 0.1178]], "relaxed_in": "r²SCAN+rVV10", "starting_structure": "a measured one from the Crystallography Open Database"}, "values": {"refractive_index_at_long_wavelengths": 2.11, "electronic_permittivity": 4.47, "refractive_index_at_589_nm": 2.65, "refractive_index_at_589_nm_by_polarisation": {"at 42° from b": 1.62, "at 14° from c": 2.81, "at 40° from a": 3.23}, "birefringence_at_long_wavelengths": 0.818, "birefringence_at_589_nm": 1.609, "abbe_number": null, "onset_of_direct_absorption_at_1_per_μm_eV": 1.56, "onset_above_band_gap_eV": 0.12, "onset_of_direct_absorption_at_10_per_μm_eV": 2.35, "direct_absorption_at_589_nm_per_μm": 0, "efficiency_of_an_ideal_solar_cell_0.5_μm_thick_by_direct_absorption_percent": 15.8}, "ground_state": {"method": "r²SCAN+rVV10", "program": "dft", "energy_above_hull_meV_per_atom": 121, "magnetic_order": "ferromagnetic", "kind_of_order_is_decided_in_this_method": false}, "notes_on_the_results": {"notes": ["Every transition is moved up by 0.87 eV, which makes the least direct gap 1.49 eV, as in HSE06. The band gap in HSE06 is 1.44 eV, and without a phonon or the flip of a spin nothing is absorbed between the two.", "The transition across r²SCAN+rVV10's least direct gap, at the zone-boundary point k = (0.5, 0, 0.5), is forbidden or nearly so: its Kane energy 2|p|²/m is under 0.01 eV. The first transition at that point whose mean Kane energy is 1 eV or more lies 0.87 eV higher.", "Some polarisation reaches 1 per μm at 1.54 eV, but from 1.82 to 2.30 eV none does, and only at 2.53 eV do they all. The first polarisation lies at 17° from a and the last at 44° from b, 66° apart. In between, the strongest absorption falls back to 0.00 per μm, at 2.07 eV.", "Up to 8 eV, the mean ε₂, smoothed by 0.1 eV, has 6 peaks, of which the lowest in energy and the most prominent are 0.39 at 1.6 eV, 9.3 at 2.6 eV, 4.2 at 3.7 eV and 1.7 at 7.0 eV.", "The mean index rises by 0.6243 from 656 to 486 nm, for an Abbe number of 2.6, which doesn't count, since the crystal absorbs at or near those wavelengths.", "Sunlight (AM1.5G) offers 31.1 mA/cm² above the band gap of 1.44 eV, of which a film 500 nm thick on a mirror, with no reflection at its front, absorbs 15.2. With only the radiative loss of a perfect absorber with that gap, a film's efficiency would be 15.8%. That is as uncertain as the absorption near the edge.", "The shift exceeds the gap that it corrects, so the strength of the absorption near the edge is uncertain. Where that absorption is strong, the index is uncertain too, even at long wavelengths. In a magnet one shift for all transitions is crude, and those within an ion's own shell, which colour many such crystals, are missing.", "A weaker band lies below the main absorption, and the onset at 1 per μm may be either's.", "The remaining notes are on the crystal's structure and ground state.", "The magnetic order is undecided, since the lowest states are too close to rank with confidence."]}, "run_times": {"this_property": ["HSE06 single point with band energies (73 atoms, 16 k-points, bands at 5 k-points, spin-polarised): 2.3 min on 32 vCPUs (Intel Xeon).", "r²SCAN+rVV10 single point with independent-particle optics (73 atoms, 72 k-points, 265 bands, k·p interpolation between the k-points, spin-polarised): 2.0 min on 16 vCPUs (AMD EPYC).", "r²SCAN+rVV10 single point with independent-particle optics (73 atoms, 72 k-points, 1 k-point for the optics, 90 empty bands, spin-polarised): 2.3 min on 16 vCPUs (AMD EPYC).", "Together these used 2.4 vCPU-hours."]}}